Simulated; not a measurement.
{"step": "Ta(CH3O)(NH)* → Ta(CH3OH)N*", "face": "ε-TaN(10-11)", "about": "Part of a network of reactions for the thermal atomic layer deposition of TaN on itself. The slab was cut from the crystal at rev-vdW-DF2's lattice (a = 5.210, c = 2.913 Å), and is 9.2 Å thick, with its lowest 58% of atoms held and N outermost. In rev-vdW-DF2 it had the lowest surface energy of 12 endings with the film's own formula, of 4 low-index faces that aren't polar, each in its smallest cell. In rev-vdW-DF2's tests of this slab with Cl, CO and an adatom, a finer k-mesh than the energies' moved an energy of adsorption by up to 0.02 eV (0.7%), a wider cell (where the site was the same) by 0.006 eV (0.3%), and more held layers by 0.03 eV (1.1%), where the percentages are of those energies' mean size. Vibrations are taken on a rigid slab, so by the reduced mass the stretch of a bond to one of its N, other than H's, can be a quarter or more too low. The film is taken to be this form of the crystal, though it may grow in another, or be amorphous.", "method": "Plane-wave PAW DFT in our DFT code. rev-vdW-DF2 made the structures and vibrations, from starts that learned potentials proposed, and r²SCAN+rVV10, optB88-vdW and RPBE are single points on those structures. optB88-vdW is close kin to rev-vdW-DF2, so their agreement shows little, and RPBE has no dispersion, so it binds large fragments too weakly. A star marks what is adsorbed. Each fragment is alone in its cell on a clean face, where a film that grows is crowded and rough. Energies are electronic, with no zero-point energy unless they say so. The slab is Ta48N48, with its lowest 56 atoms held, in a cell of 1.12 nm² by 27.5 Å, with a dipole correction. Its k-mesh is 2×2 shifted for structures and 3×3 shifted for energies, which are extrapolated from a Gaussian smearing of 0.2 eV. Each energy had a search for lower electronic states. rev-vdW-DF2's also tested for a magnet, and the other methods have spin only where it found one. Wavenumbers are with the slab held still, so by the reduced mass the stretch of a bond to one of its atoms is too low, by up to about half where that atom is much the lighter. Reactants and products are each at their lowest found, and apart, from runs that aren't among those timed here. Atoms count as bonded within 1.22 times the sum of their covalent radii plus 0.1 Å, and hollows of different stacking aren't told apart.", "search": "The learned potential PET-MAD began 18 scans and 40 guesses with the bonds half made, and refined the lowest, which it also tried at 24 other places. Another learned potential climbed from 32 copies of the lowest tops. DFT tried 3 of the lowest paths, and a lower one may exist. Moves between sites and conformers are taken to be faster than the step. One calculator jumped between all these structures, which is the likely cause of any warning on its trajectory's energy.", "known_errors": ["Against 15 barriers of small molecules on Ru, Rh, Ir and NiAl, derived from measurements (three are those of functionals that match molecular beams, one of them RPBE), the mean absolute error was 0.41 eV (46% of the mean size) in rev-vdW-DF2, 0.50 (55%) in r²SCAN+rVV10, 0.35 (39%) in optB88-vdW and 0.16 (18%) in RPBE. On average rev-vdW-DF2 put the 7 from the gas 0.56 eV (77%) too low, the 5 splittings on the surface 0.29 eV (31%) too low and the 3 recombinations 0.28 eV (22%) too high. In rev-vdW-DF2, 29 differences between them of over 0.2 eV (0.87 on average) were 58% off, and 86% had the right sign. So rev-vdW-DF2 missed our pass mark (0.2 eV and 25%, with differences under 50% off and 85% right in sign). RPBE met it. Trends between faces are barely tested. No measured case had a halogen, a precursor or a large ligand, or was on Mo or a silicide.", "In all 26 whole reactions that were checked against tabulated enthalpies (of metal halides, carbonyls and RuO₄), all four methods put the way from the gaseous precursor to the film too far uphill, by a mean 1.6 to 1.9 eV a molecule (47% to 57% of the mean size). Their spread doesn't show this error, and how it's shared among the steps is unknown.", "A random 162 steps were searched again on PET-MAD alone, about three times as hard and from another seed. In rev-vdW-DF2 its top was over 0.1 eV lower (about 14% of a typical barrier) in 24, and that much higher in 11. Only 10 of the lower ones were converged saddles that lead to the products, and those were at most 0.5 eV lower.", "As a test of the program alone, VASP made r²SCAN+rVV10 single points on the same structures for 1099 steps of smaller fragments without spin. Its barriers differed from our DFT code's by a mean 0.004 eV (0.6% of their mean size), and by at most 0.03."], "outcome": "The top is a saddle that was converged on DFT's forces, with a negative curvature along its mode. DFT relaxations from its two sides gave the structures before and after it. Those could stop at 0.05 eV/Å, so either may be a shelf and no true minimum.", "top_above_the_reactants_eV": {"rev-vdW-DF2": 1.94, "r²SCAN+rVV10": 2.07, "optB88-vdW": 2.06, "RPBE": 2.25, "range": "0.31 eV, 15% of their mean size (0.13 eV without RPBE)"}, "reaction_energy_eV": {"rev-vdW-DF2": 1.27, "r²SCAN+rVV10": 1.33, "optB88-vdW": 1.27, "RPBE": 1.49, "range": "0.22 eV, 16% of their mean size (0.06 eV without RPBE)", "signs": "agree"}, "rates": {"about": "By transition-state theory, at kT/h over the highest in free energy of the top and the two sides, with no tunnelling, diffusion or count of equivalent paths. Where two fragments meet, a constant is per site, and is to be multiplied by both coverages. The adsorbate's atoms vibrate harmonically on a rigid slab, with imaginary modes and those under 50 cm⁻¹ raised to that, which understates the entropy of what is loosely bound.", "°C": [200, 300, 400], "forward": {"rev-vdW-DF2_zero_point_change_to_the_top_eV": -0.11, "rev-vdW-DF2_prefactor_over_the_top_at_300_°C_per_s": "1.4e+12", "log10_rate_constant_per_s": {"rev-vdW-DF2": [-7.4, -4.0, -1.6], "r²SCAN+rVV10": [-8.8, -5.1, -2.5], "optB88-vdW": [-8.6, -5.0, -2.4], "RPBE": [-10.7, -6.7, -3.8], "range": [3.3, 2.7, 2.2], "range_without_RPBE": [1.4, 1.1, 0.9]}}, "backward": {"rev-vdW-DF2_zero_point_change_to_the_top_eV": -0.13, "rev-vdW-DF2_prefactor_over_the_top_at_300_°C_per_s": "5.0e+12", "log10_rate_constant_per_s": {"rev-vdW-DF2": [6.9, 7.9, 8.7], "r²SCAN+rVV10": [6.2, 7.3, 8.2], "optB88-vdW": [5.7, 6.9, 7.8], "RPBE": [6.0, 7.2, 8.0], "range": [1.2, 1.0, 0.9], "range_without_RPBE": [1.2, 1.0, 0.9]}}}, "in_rev-vdW-DF2": {"apart": {"Ta(CH3O)(NH)*": "Ta to 1 N and 4 Ta; N to 2 Ta", "Ta(CH3OH)N*": "Ta to 1 N and 4 Ta; N to 2 Ta"}, "along_the_path": {"before": {"eV_against_the_top_on_the_structures_mesh": -1.71, "parting_N7–H8_Å": 1.04, "forming_O6–H8_Å": 3.43, "bonded": "Ta to 2 N and 4 Ta; N to 2 Ta"}, "top": {"eV_against_the_top_on_the_structures_mesh": 0.0, "parting_N7–H8_Å": 1.42, "forming_O6–H8_Å": 1.17, "bonded": "Ta to 2 N and 4 Ta; N to 2 Ta"}, "after": {"eV_against_the_top_on_the_structures_mesh": -0.19, "parting_N7–H8_Å": 2.31, "forming_O6–H8_Å": 0.98, "bonded": "Ta to 2 N and 4 Ta; N to 2 Ta"}}, "at_the_top": {"bonds_to_the_slab_Å": {"Ta1–N(s)": [2.01, 2.07], "Ta1–Ta(s)": [2.73, 2.96, 3.2, 3.29], "N7–Ta(s)": [2.08, 2.14]}, "own_bonds_Å": {"C2–H3": 1.1, "C2–H4": 1.1, "C2–H5": 1.1, "Ta1–O6": 2.1, "C2–O6": 1.44, "Ta1–N7": 2.11, "Ta1–H8": 2.13, "O6–H8": 1.17}, "bader_charge_e": -0.01, "bader_charges_e": {"Ta1": 1.54, "C2": 0.47, "H3": 0.04, "H4": 0.03, "H5": 0.02, "O6": -1.15, "N7": -1.5, "H8": 0.55}, "work_function_eV": {"clean": 4.28, "with_it": 3.64}, "d_band_centre_of_the_bonded_atoms_when_clean_eV": 0.92, "largest_move_of_a_slab_atom_Å": 0.18, "wavenumbers_cm-1": "1093i 52 78 111 120 129 171 191 248 284 434 561 656 998 1056 1141 1172 1425 1441 1445 1713 2938 3014 3030", "structure_Å": "Ta1 0.00 0.00 0.98; C2 -0.09 1.97 3.58; H3 0.03 2.90 3.00; H4 0.90 1.64 3.94; H5 -0.76 2.14 4.43; O6 -0.65 0.94 2.75; N7 -1.69 1.18 0.54; H8 -1.40 1.30 1.92; Ta(s) -1.54 0.07 -1.28; Ta(s) 0.49 -2.56 -0.87; Ta(s) 0.44 2.69 -0.87; N(s) 0.51 0.63 -0.93; Ta(s) 2.58 0.04 -0.46; N(s) -1.01 -1.54 0.17; Ta(s) -2.67 2.70 -0.50"}}, "run_times": ["a search for a fragment's poses with the learned potential PET-MAD (104 atoms): 665 s on 16 vCPUs (Intel Xeon).", "a search for a step's saddles with the learned potential PET-MAD (104 atoms): 1,591 s on 16 vCPUs (AMD EPYC).", "rev-vdW-DF2 search for a saddle and its ends in our DFT code, with the learned potential PET-MAD choosing the steps, 2 runs (104 atoms): 1,004 to 2,238 s each on 16 vCPUs (AMD EPYC).", "rev-vdW-DF2 relaxation of a slab in our DFT code (96 atoms): 72 s on 16 vCPUs (AMD EPYC).", "rev-vdW-DF2 single point on a slab in our DFT code, with a search for lower electronic states, 3 runs (96 to 104 atoms): 88 to 1,101 s each on 16 vCPUs (AMD EPYC, Intel Xeon).", "r²SCAN+rVV10 single point on a slab in our DFT code, with a search for lower electronic states, 2 runs (96 to 104 atoms): 280 to 451 s each on 16 vCPUs (AMD EPYC).", "optB88-vdW single point on a slab in our DFT code, with a search for lower electronic states, 2 runs (96 to 104 atoms): 127 to 365 s each on 16 vCPUs (Intel Xeon).", "RPBE single point on a slab in our DFT code, with a search for lower electronic states, 2 runs (96 to 104 atoms): 103 to 307 s each on 16 vCPUs (Intel Xeon).", "searches for saddles and their ends with a learned potential, and not DFT (104 atoms): 49 s on one shared H100.", "rev-vdW-DF2 force constants of an adsorbate by finite differences in our DFT code, 2 runs (104 atoms): 604 to 846 s each on 16 vCPUs (AMD EPYC, Intel Xeon)."]}